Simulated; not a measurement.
{"formula": "CsNp(SO4)2", "space_group": "P2_1/c", "property": "Bader charges", "method": {"name": "r²SCAN+U (U = 1 eV on Np), with Bader's analysis of the density", "program": "our DFT code", "known_error": "In our tests on over 100 crystals, our DFT code's and VASP's mean charges of an element differed by 0.01 e in the median, and by about 0.3 e at most, in perchlorates, where our DFT code's match a calculation with all the electrons."}, "notes": ["A Bader charge is not an oxidation state: in a salt it's usually smaller, and in an alloy it also counts how the atoms share the space.", "Our own script averages the atoms' charges, and gives any maximum of the density on a bond between two like atoms of a non-metal or metalloid to those atoms.", "The values leave out spin–orbit coupling.", "The remaining notes are on the crystal's structure and ground state.", "The ground state's moments on neptunium are the spins alone, without the orbital moments that spin–orbit coupling brings. The real moments on neptunium, and their order, may be quite different, or they may vanish.", "With spin–orbit coupling a gap in r²SCAN+U is usually too narrow, so it needn't be nearer the real one than the gap without.", "r²SCAN+U can choose the wrong magnetic order, or give one to a crystal that really has none."], "caution": "The crystal's structure or ground state is in some doubt; see the notes after the results.", "values": {"mean_charges_e": {"Cs": 0.93, "Np": 2.33, "S": 4.07, "O": -1.42}, "mean_basin_volumes_Å3": {"Cs": 34.7, "Np": 18.3, "S": 3.4, "O": 15.3}}, "structure": {"cell": {"a": 5.439, "b": 14.623, "c": 10.706, "beta": 119.33}, "sites": [["Cs", "4e", 0.1703, 0.259, 0.4233], ["Np", "4e", 0.4233, 0.0004, 0.7324], ["S", "4e", 0.1512, 0.5794, 0.4091], ["S", "4e", 0.1868, 0.5964, 0.9223], ["O", "4e", 0.1016, 0.1356, 0.6536], ["O", "4e", 0.1608, 0.005, 0.4311], ["O", "4e", 0.1546, 0.0979, 0.1561], ["O", "4e", 0.2015, 0.0183, 0.8915], ["O", "4e", 0.2735, 0.6326, 0.3344], ["O", "4e", 0.2886, 0.6043, 0.5626], ["O", "4e", 0.3386, 0.6326, 0.0704], ["O", "4e", 0.3415, 0.6182, 0.8452]], "relaxed_in": "r²SCAN+U (U = 1 eV on Np)", "starting_structure": "a measured one from the Crystallography Open Database"}, "ground_state": {"method": "r²SCAN+U", "program": "our DFT code", "energy_above_hull_meV_per_atom": 0, "magnetic_order": "ferromagnetic", "kind_of_order_is_decided_in_this_method": false}, "notes_on_the_results": {"notes": ["The remaining notes are on the crystal's structure and ground state.", "The magnetic order is undecided, since the lowest states are too close to rank with confidence.", "The ground state's band edges weren't searched for again with spin–orbit coupling, so its gap with that may be too wide."]}, "run_times": {"this_property": ["Our DFT code, r²SCAN+U single point with Bader charges (48 atoms, 56 k-points, spin-polarised): 2.9 min on 16 vCPUs (AMD EPYC)."]}}